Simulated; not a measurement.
{"formula": "K4Mg3VF12", "space_group": "Im-3m", "property": "band gap and magnetic moments under pressure", "method": {"name": "r²SCAN+U (U = 1 eV on V), from cells of slightly less and more volume with the shape and atoms relaxed, at 0 K", "program": "dft", "known_error": "In our tests of r²SCAN on nine mostly stiff crystals without moments, the gap's dE/d ln V was on average 1.0 eV from the measured one and its dE/dP 7 meV per GPa, though a soft crystal's error per GPa can be many times that, and those tests say nothing of a magnet's slopes."}, "notes": ["The remaining notes are on the crystal's structure and ground state.", "In our tests on five chlorides and bromides, the gap in r²SCAN with a U was up to 1.5 eV too narrow. We have tested no fluoride, whose gap may be several eV too narrow.", "r²SCAN+U can choose the wrong magnetic order, or give one to a crystal that really has none."], "caution": "The crystal's structure or ground state is in some doubt; see the notes after the results.", "values": {"gap_slope_with_pressure_meV_per_GPa": 32.4, "gap_slope_with_log_volume_eV": -2.52, "least_direct_gap_slope_with_log_volume_eV": null, "log_moment_slope_with_log_volume": 0.01, "hydrostatic_bulk_modulus_GPa": 77.9}, "structure": {"cell": {"a": 8.038}, "sites": [["K", "8c", 0.25, 0.25, 0.25], ["Mg", "6b", 0, 0.5, 0.5], ["V", "2a", 0, 0, 0], ["F", "12d", 0.25, 0, 0.5], ["F", "12e", 0.2567, 0, 0]], "relaxed_in": "r²SCAN+U (U = 1 eV on V)", "starting_structure": "a calculated one from the Alexandria database"}, "ground_state": {"method": "r²SCAN+U", "program": "dft", "energy_above_hull_meV_per_atom": 2, "band_gap_eV": 3.26, "magnetic_order": "ferromagnetic", "kind_of_order_is_decided_in_this_method": false}, "notes_on_the_results": {"notes": ["With 2% less and more volume (steps of 0.02 in ln V), and the shape and atoms relaxed, in the same magnetic order, the pressure changes by +1.63 and −1.49 GPa, which is a bulk modulus of 77.9 GPa.", "The r²SCAN+U gap changes by +53 meV when squeezed and by −48 meV when stretched, so dE/d ln V is −2.52 eV and dE/dP is 32.4 meV per GPa.", "The least direct gap is given no slope, since the cell folds the bands of a smaller one.", "The integral of the spin density's size, which is 0.15 μB per atom, changes by −0.02% when squeezed and by +0.03% when stretched, so d ln m/d ln V is 0.01. The net moment doesn't change.", "The remaining notes are on the crystal's structure and ground state.", "The magnetic order is undecided, since the lowest states are too close to rank with confidence.", "The gap depends on the order: in r²SCAN+U and on the same k-points, another state, with opposed spins and no net moment, has a gap that is 0.08 eV wider."]}, "run_times": {"this_property": ["r²SCAN+U relaxation in a fixed cell, 3 runs (20 atoms, 6×6×6 k-mesh, spin-polarised): from 13 s (2 steps) to 18 s (3 steps) on 16 vCPUs (Intel Xeon), summing to 46 s.", "r²SCAN+U single point with band energies, 3 runs (20 atoms, 6×6×6 k-mesh, spin-polarised): from 12 s to 17 s (both of those: bands at 22 k-points) on 16 vCPUs (Intel Xeon), summing to 42 s.", "Together these used 23 vCPU-minutes."]}}